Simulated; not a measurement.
{"formula": "Pt8Zn2Ga", "space_group": "C2/m", "property": "optical response and colour of a metal", "method": {"name": "r²SCAN", "program": "dft", "known_error": "In our tests on 21 metals, its reflectance near 633 nm missed the measured one by 4 percentage points in the median, but by 19 to 28 in copper, TiN and AuAl₂, and in an earlier test by 38 in VN."}, "notes": ["The spectrum is that of independent particles, without local fields or spin–orbit coupling. The free electrons' damping isn't calculated, but taken as 0.1 eV. The transitions between bands are smeared by 0.1 eV, and their lifetimes, which would smooth peaks and dips, are left out.", "A reflectance is a flat surface's at normal incidence, and the colour is that of its mirror reflection in daylight. They and ε are means over polarisations. The film is free-standing and has that mean ε, and the sunlight is AM1.5G. The sphere is far smaller than the wavelength, and a value for a range is a mean over photon energy.", "The lowest plasmon is taken as the first energy at which ε₁ rises through zero with an ε₂ under 2, or under 5 if that zero is sharp."], "values": {"unscreened_plasma_energy_of_free_electrons_eV": 3.52, "least_unscreened_plasma_energy_over_polarisations_eV": 3.43, "polarisation_of_plasmon_and_onset": "none, as they are those of the mean ε", "lowest_plasmon_eV": null, "interband_onset_eV": null, "reflectance_percent": {"450 nm": 59, "550 nm": 64, "633 nm": 65, "650 nm": 65}, "permittivity_at_633_nm": {"ε1": -8.3, "ε2": 28}, "interband_ε2": {"0.5 eV": 97, "0.75 eV": 63, "1 eV": 50, "1.25 eV": 44, "1.5 eV": 37, "2 eV": 27, "3 eV": 13, "5 eV": 6.0}, "plasmonic_quality_−ε1/ε2_at_633_nm": 0.3, "colour_CIELAB": {"L*": 84, "a*": -1, "b*": 4, "C*": 4}, "sunlight_absorbed_by_an_opaque_piece_percent": 34, "daylight_through_a_10_nm_film_percent": 18, "width_of_hyperbolic_range_eV": 0.0, "absorption_of_a_small_sphere_in_water_um2_per_um3": {"400 to 700 nm": 14, "700 to 1350 nm": 3.6}, "mean_interband_ε2_from_800_to_2500_nm": 55}, "structure": {"cell": {"a": 13.825, "b": 4.014, "c": 6.123, "beta": 105.59}, "sites": [["Pt", "4i", 0.0951, 0, 0.4529], ["Pt", "4i", 0.1765, 0, 0.9232], ["Pt", "4i", 0.3547, 0, 0.7973], ["Pt", "4i", 0.4546, 0, 0.2714], ["Zn", "4i", 0.2758, 0, 0.3544], ["Ga", "2a", 0, 0, 0]], "relaxed_in": "r²SCAN", "starting_structure": "a calculated one from the Alexandria database"}, "ground_state": {"method": "r²SCAN", "program": "dft", "energy_above_hull_meV_per_atom": 69, "magnetic_order": "none"}, "notes_on_the_results": {"notes": ["The free electrons' plasma energy is 3.52 eV (3.7 at 4° from a, 3.5 nearly perpendicular to the ab plane and 3.4 along b). The mean ε₁ first rises through zero at 5.16 eV, but with an ε₂ of 5.9 that is too damped to count as a plasmon. The mean ε has no plasmon up to 24 eV.", "The mean ε₂ of the transitions between bands is already over 1 at 0.3 eV, the lowest energy that is looked at, so no onset is given.", "At 633 nm, depending on the polarisation, the reflectance runs from 61 to 67%, a contrast of 6 points.", "The absorption of a small sphere of it in water has no strong, clear peak between 0.5 and 5 eV, but rises to 68 μm² per μm³ by 5 eV. The sphere's plasmon needs ε₁ near −3.5 and a small ε₂.", "From 7.15 eV to 7.69 eV, ε₁ is negative for one polarisation and positive for another, and that is the widest of several such stretches. But to count as hyperbolic it has to be larger in size than ε₂ in both, and no such range is 0.05 eV wide. Within that stretch it comes nearest at 7.36 eV, where ε is −0.14 + 5.9i at 4° from a and 0.15 + 5.9i nearly perpendicular to the ab plane."]}, "run_times": {"this_property": ["r²SCAN single point with independent-particle optics (11 atoms, 392 k-points, 196-point k-mesh for the optics, 183 bands, k·p interpolation between the k-points): 52 s on 16 vCPUs (AMD EPYC)."]}}